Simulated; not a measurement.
{"formula": "Ca2O(OH)2", "space_group": "P-3m1", "property": "refractive index and optical absorption", "method": {"name": "r²SCAN+rVV10 by independent particles, moved to HSE06's gap, without excitons, local fields, phonons or spin–orbit coupling", "program": "dft", "known_error": "In our tests on 54 crystals with direct gaps over 1.2 eV, it missed the refractive index measured below the gap by 3% on average, while Abbe numbers were about a quarter too high, and absorption near the edge was often only half the measured."}, "notes": ["Local fields would lower the index and the absorption most for light polarised perpendicular to its layers. In our tests on four layered semiconductors, that index less the one within the layers was 0.2 to 0.6 too high, so a large birefringence may be half the real one, and a small one many times too small or of the wrong sign.", "The remaining notes are on the crystal's structure and ground state.", "The gap in r²SCAN+rVV10 is typically 20 to 30% too narrow, by our tests."], "structure": {"cell": {"a": 3.467, "c": 7.879}, "sites": [["Ca", "2d", "1/3", "2/3", 0.1741], ["O", "1a", 0, 0, 0], ["O", "2d", "1/3", "2/3", 0.6762], ["H", "2d", "1/3", "2/3", 0.5542]], "relaxed_in": "r²SCAN+rVV10", "starting_structure": "a calculated one, made by putting other elements into a structure from the Materials Project or the Crystallography Open Database and relaxing it with the learned potential PET-OMat"}, "values": {"refractive_index_at_long_wavelengths": 1.66, "electronic_permittivity": 2.75, "refractive_index_at_589_nm": 1.68, "refractive_index_at_589_nm_by_polarisation": {"across c": 1.68, "along c": 1.67}, "birefringence_at_long_wavelengths": 0.005, "birefringence_at_589_nm": 0.009, "abbe_number": 49, "onset_of_direct_absorption_at_1_per_μm_eV": 5.67, "onset_above_band_gap_eV": 0.02, "onset_of_direct_absorption_at_10_per_μm_eV": 6.74, "direct_absorption_at_589_nm_per_μm": 0, "efficiency_of_an_ideal_solar_cell_0.5_μm_thick_by_direct_absorption_percent": 0.0}, "ground_state": {"method": "r²SCAN+rVV10", "program": "dft", "energy_above_hull_meV_per_atom": 29, "magnetic_order": "none"}, "notes_on_the_results": {"notes": ["Every transition is moved up by 1.10 eV, which makes the least direct gap 5.66 eV, as in HSE06. That is also its band gap.", "The transition across r²SCAN+rVV10's least direct gap, at Γ, is allowed: its Kane energy 2|p|²/m is 3.05 eV, as a mean over polarisations (4.6 across c and 0.00 along c). That is summed over the 2 transitions within about 0.03 eV of the lowest.", "Some polarisation reaches 1 per μm at 5.66 eV, and at 6.31 eV all of them do, a spread of 0.64 eV. By axis, it is first reached at 5.66 eV across c and 6.31 eV along c.", "Up to 13 eV, the mean ε₂, smoothed by 0.1 eV, has peaks of 2.2 at 7.2 eV and 4.3 at 11.4 eV.", "The onsets share the error of HSE06's gap. In our tests on crystals other than halides to which it gave 4 to 6 eV, HSE06 missed 14 measured band gaps by 0.4 eV on average, nearly always too narrow, and 28 edges of absorption by as much, either way."]}, "run_times": {"this_property": ["HSE06 single point with band energies (7 atoms, 81 k-points, bands at 3 k-points): 5 s on 16 vCPUs (AMD EPYC).", "r²SCAN+rVV10 single point with independent-particle optics (7 atoms, 243 k-points, 50 bands, k·p interpolation between the k-points): 27 s on 4 vCPUs (Intel Xeon).", "r²SCAN+rVV10 single point with independent-particle optics (7 atoms, 243 k-points, 1 k-point for the optics, 23 empty bands): 13 s on 4 vCPUs (Intel Xeon).", "Together these used 4.0 vCPU-minutes."]}}